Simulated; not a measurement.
{"formula": "(VO)2(SeO3)2·5H2O", "space_group": "C2/c", "property": "refractive index and optical absorption", "method": {"name": "r²SCAN+U+rVV10 by independent particles, moved to HSE06's gap, without excitons, local fields, phonons or spin–orbit coupling", "program": "dft", "known_error": "We have no test on magnets, and in our tests on 54 other crystals with direct gaps over 1.2 eV, it missed the refractive index measured below the gap by 3% on average."}, "notes": ["In a magnet one shift for all transitions is crude, and those within an ion's own shell, which colour many such crystals, are missing. Local fields would lower the index and the absorption most for light polarised perpendicular to its chains.", "The onsets share the error of HSE06's gap. In our tests on seven magnetic oxides of Ti or V, HSE06's gap was 0.9 to 2.2 eV wider than the measured one.", "Coordinates of k are in the reciprocal axes of the conventional cell.", "The remaining notes are on the crystal's structure and ground state.", "r²SCAN+U+rVV10 can choose the wrong magnetic order, or give one to a crystal that really has none.", "A U can give moments to a compound with one d electron that really has none, as it does the metal SrVO₃, and VO₂, whose ions really pair."], "caution": "Some of these results are doubtful; see the notes after them.", "structure": {"cell": {"a": 18.486, "b": 6.236, "c": 10.374, "beta": 115.77}, "sites": [["V", "8f", 0.1359, 0.1972, 0.1031], ["H", "8f", 0.0157, 0.3369, 0.8765], ["H", "8f", 0.0285, 0.1891, 0.5536], ["H", "8f", 0.0453, 0.3926, 0.2631], ["H", "8f", 0.1357, 0.0177, 0.8495], ["H", "8f", 0.1882, 0.2261, 0.8767], ["Se", "8f", 0.2004, 0.2912, 0.6093], ["O", "4e", 0, 0.4862, 0.25], ["O", "8f", 0.0232, 0.2138, 0.9423], ["O", "8f", 0.1177, 0.232, 0.2413], ["O", "8f", 0.1239, 0.1205, 0.5924], ["O", "8f", 0.1435, 0.4895, 0.0422], ["O", "8f", 0.1652, 0.1253, 0.9214], ["O", "8f", 0.2442, 0.342, 0.7907]], "relaxed_in": "r²SCAN+U+rVV10 (U = 1 eV on V)", "starting_structure": "a measured one from the Crystallography Open Database"}, "values": {"refractive_index_at_long_wavelengths": 1.76, "electronic_permittivity": 3.11, "refractive_index_at_589_nm": 1.79, "refractive_index_at_589_nm_by_polarisation": {"nearly perpendicular to the bc plane": 1.74, "along b": 1.8, "at 3° from c": 1.84}, "birefringence_at_long_wavelengths": 0.09, "birefringence_at_589_nm": 0.096, "abbe_number": 36, "onset_of_direct_absorption_at_1_per_μm_eV": 4.06, "onset_above_band_gap_eV": 0.26, "onset_of_direct_absorption_at_10_per_μm_eV": 5.76, "direct_absorption_at_589_nm_per_μm": 0, "efficiency_of_an_ideal_solar_cell_0.5_μm_thick_by_direct_absorption_percent": 0.1}, "ground_state": {"method": "r²SCAN+U+rVV10", "program": "dft", "energy_above_hull_meV_per_atom": 0, "magnetic_order": "antiferromagnetic"}, "notes_on_the_results": {"notes": ["Every transition is moved up by 1.60 eV, which makes the least direct gap 3.82 eV, as in HSE06. The band gap in HSE06 is 3.80 eV, and without phonons nothing is absorbed between the two.", "The transition across r²SCAN+U+rVV10's least direct gap, at the zone-boundary point k = (0.5, 0.5, 0), is forbidden or nearly so: its Kane energy 2|p|²/m is under 0.01 eV. No transition at that point up to 3.0 eV higher has a mean Kane energy of 1 eV.", "Some polarisation reaches 1 per μm at 3.91 eV, but from 4.29 to 4.77 eV none does, and only at 5.32 eV do they all. The first polarisation lies at 38° from a and the last at 22° from c, 80° apart. In between, the strongest absorption falls back to 0.00 per μm, at 4.44 eV.", "Up to 11 eV, the mean ε₂, smoothed by 0.1 eV, has a peak of 3.9 at 8.5 eV.", "A weaker band lies below the main absorption, and the onset at 1 per μm may be either's."]}, "run_times": {"this_property": ["HSE06 single point with band energies (54 atoms, 16 k-points, bands at 6 k-points, spin-polarised): 2.0 min on 16 vCPUs (AMD EPYC).", "r²SCAN+U+rVV10 single point with independent-particle optics (54 atoms, 72 k-points, 36-point k-mesh for the optics, 297 bands, k·p interpolation between the k-points, spin-polarised): 2.2 min on 16 vCPUs (AMD EPYC).", "r²SCAN+U+rVV10 single point with independent-particle optics (54 atoms, 72 k-points, 1 k-point for the optics, 90 empty bands, spin-polarised): 2.4 min on 16 vCPUs (AMD EPYC).", "Together these used 1.8 vCPU-hours."]}}